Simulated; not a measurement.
{"formula": "CaAl2O(BO3)2", "space_group": "R-3c", "property": "point defect", "of": {"defect": "Ca vacancy"}, "method": {"name": "r²SCAN supercell at one k-point, searched from several starting structures in PBEsol, corrected for its size, and set against HSE06's band edges", "program": "VASP 6.6.1, with our DFT code for the band edges and the permittivity, and pydefect 0.10.1 for the correction"}, "notes": ["Charges from +2 to −2 were calculated, in a supercell of 96 atoms whose images lie 9.6 Å apart. There, at one mean-value k-point, away from Γ, VASP relaxed 25 defect structures with PBEsol, and then, with r²SCAN, the best at each charge that the defect held. A relaxation stops, often at its first step in the second functional, once it is predicted to gain under 4 meV more in the first or 8 meV in the second, and that gain is counted. One that runs out of steps may have up to 50 meV left. The size correction (after Kumagai and Oba) uses a static permittivity of 4.1 to 6.3 by axis.", "Only the nearest neighbours are listed, so longer bonds may be left out.", "The remaining notes are on the crystal's structure and ground state.", "The gap in r²SCAN is typically 20 to 30% too narrow, by our tests."], "caution": "Some of these results are doubtful; see the notes after them.", "values": {"stable_charges": null, "transition_levels": null, "formation_energy_with_fermi_level_at_valence_band_top_eV": null, "formation_energy_with_fermi_level_in_mid_gap_eV": null}, "structure": {"cell": {"a": 4.821, "c": 46.675}, "sites": [["Ca", "6b", 0, 0, 0], ["Al", "12c", 0, 0, 0.2141], ["B", "12c", 0, 0, 0.1343], ["O", "6a", 0, 0, 0.25], ["O", "36f", 0.0316, 0.4032, 0.0314]], "relaxed_in": "r²SCAN", "starting_structure": "a calculated one from the Materials Project"}, "ground_state": {"method": "r²SCAN", "program": "our DFT code", "energy_above_hull_meV_per_atom": 20, "magnetic_order": "none"}, "notes_on_the_results": {"notes": ["The band edges are HSE06's, by our DFT code, 6.6 eV apart. Aligned by the mean electrostatic potential, HSE06's valence-band top lies 0.81 eV below r²SCAN's, and its conduction-band bottom 0.31 eV above r²SCAN's, whose gap is 5.47 eV with the supercell's settings. Unless it is said below, a deep level stays put while those edges move, so its depth changes by that edge's shift.", "The defect's levels aren't settled, since at a charge of +1 a run didn't finish or didn't settle.", "The study goes on without counting those runs of the defect, so none of the numbers below is settled. As the Fermi level rises through the gap, the defect's charge goes from +2 to 0, then −1, then −2. (+2/0) isn't settled: at a charge of 0, a further hole may well be held like the one before it, but this method can't show by how much. The charge of +2 may not be stable at all, since the state at a charge of 0 may lie lower. (0/−1) isn't settled: at a charge of 0, a further hole may well be held like the one before it, but this method can't show by how much. (−1/−2) lies 2.91 eV above the valence-band top and 3.67 eV below the conduction-band bottom: its hole traps itself on a single O (one with 1 Al and 1 B neighbours). That comes from the closed shell's own orbital, counted from the band edge, which avoids the self-interaction that spreads such a carrier. This level moves with that edge, so HSE06's shift is no part of its depth.", "At a charge of −2, its 6 nearest O (at first 2.38 Å away) move about 0.2 Å outwards. At a charge of +2, one O atom nearby moves 3.0 Å, into the empty site, and then has 2 O at 1.43 to 1.58 Å, while one other O atom moves 1.9 Å. At a charge of −1 the defect has the trapped hole. 73% of its orbital is on one O, with 18% on another O nearby. The first O's bond to B, of 1.33 Å, lengthens by 0.05 Å, and its bond to Al, of 1.72 Å, lengthens by 0.12 Å. The angle between those two bonds opens from 141° to 151°.", "Formation energy, not settled: 2.30 eV with the Fermi level in mid-gap (5.69 eV at the valence-band top and −4.29 eV at the conduction-band bottom), under the conditions of growth that favour the defect most, with a chemical potential, counted from the element at 0 K, of −6.11 eV for Ca, in equilibrium with O₂ gas at 1000 K and 1 bar, solid Al₂O₃ from the Materials Project, solid CaB₂O₄ from the Materials Project and solid CaAlB₃O₇ from the Materials Project. Under the conditions that favour it least, it costs 3.45 eV more. Where the energy is below zero, the defect would form until it had moved the Fermi level. These energies put the crystal 20 meV per atom above its competing phases of other formulas, which is within the functional's error, so it is taken as level with them, which narrows the chemical potentials' range or fixes them.", "At a charge of −1 the defect can capture an electron from the conduction-band bottom, which frees 3.67 eV. Its luminescence isn't settled, since its levels aren't, so these numbers are only for information. The atoms then move, by 1.9 amu^½ Å in mass-weighted distance, and give 1.39 eV to phonons, so the emission peaks at 2.28 eV. Of that relaxation, 0.31 eV is the correction for the cell's size, mostly for the ions' polarisation beyond it. The motion and its forces are only those within the cell. By the forces that set off that motion, the phonons' mean energy is 101 meV, and so the Huang–Rhys factor is 14. That makes the band 0.88 eV wide at half its height in the cold, and 0.90 eV at 300 K. The two states' parabolas cross 0.94 eV up, which is the classical barrier to capture without light. Any error in HSE06's gap passes into these energies.", "At a charge of +2 and +1 at least one starting structure didn't settle, or rearranged the whole cell, and is left out. At a charge of 0 or above, the vacancy's holes can bond the anions around it in many ways. So further starting structures brought those anions together, or moved one towards the empty site. The most promising new structures, if any, were also relaxed in r²SCAN, and count where it finds them clearly lower. A still lower one isn't ruled out.", "These further numbers aren't settled. By r²SCAN's own states, at +2, +1, 0, −1 and −2, without the trapped one, the metastable (0/−1) lies 0.67 eV above the valence-band top, and (+1/−1) lies 0.95 eV above the valence-band top. A carrier in a wide orbital is counted from its band edge there, and moves with it from r²SCAN to HSE06. The energy of so spread a hole depends on the cell. At its one k-point, the perfect crystal's highest filled level lies 0.04 eV below the valence-band top."], "on_the_method": {"known_error": "This sort of defect wasn't checked systematically, but donors' levels deeper than 0.1 eV were 0.4 eV from measured ones on average, and anion vacancies' 0.6 eV; formation energies were 0.5 eV off for Schottky and Frenkel pairs, nearly all in halides, and a like calculation of neutral oxygen vacancies was 0.8 eV off."}}, "run_times": {"this_property": ["Our DFT code, r²SCAN single point (24 atoms, 49 k-points): 8 s on 4 vCPUs (Intel Xeon 6975P-C).", "Our DFT code, HSE06 single point (24 atoms, 16 k-points): 17 s on 16 vCPUs (AMD EPYC).", "Our DFT code, r²SCAN single point with band energies (24 atoms, 100 k-points, bands at 4 k-points): 10 s on 4 vCPUs (AMD EPYC).", "Our DFT code, r²SCAN DFPT Γ-point phonons, permittivity and Born charges with their ground state (24 atoms, 49 k-points, further k-points of its own for the field's response): 34 s on 16 vCPUs (AMD EPYC).", "pydefect, finite-size charge corrections, 25 runs: 2 to 3 s each on 4 vCPUs, summing to 64 s.", "Its runs, timed or not, include those on the perfect crystal, and any on an element, but not those behind its hull of competing phases."]}}